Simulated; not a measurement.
{"guest": "Zr", "face": "Pd(100)", "about": "Zr in place of Pd, from the face inwards. That bears on whether it gathers at the face of a growing film of Pd, or is buried in it.", "method": "Plane-wave PAW DFT in VASP 6.6.1, with its usual datasets at 450 eV. rev-vdW-DF2 made the structures, from the proposals of the learned potential PET-MAD. RPBE, BEEF-vdW and r²SCAN+rVV10 are single points on those, with all lengths scaled to each one's own lattice. The face is an ideal one, in a small cell with no other defect, and energies are electronic unless they say otherwise. The slab is Pd48, 9.7 Å thick with its lowest 16 atoms held, in a cell of 0.61 nm² by 23.3 Å. Its k-mesh is 3×3 for structures and 5×5 for energies, which are extrapolated from a Gaussian smearing of 0.2 eV, and have a dipole correction. The slab's runs have no spin, and each state was tested for a magnet from one start in rev-vdW-DF2. Against rev-vdW-DF2's, lengths are +1.8% in RPBE, +1.8% in BEEF-vdW, -0.3% in r²SCAN+rVV10. The guest is counted from solid Zr, and the atom that it replaces from solid Pd.", "search": "One Pd atom was replaced in each of 3 of its planes. At each site, PET-MAD relaxed 32 starts up to 1.5 Å off the site, and DFT the lowest one or two that stayed within 2.4 Å of it and left the other atoms on theirs. Any structure in which whole planes of the film had slid was set aside, even if lower, since these values are for the unfaulted film. The guest may be lower between the atoms, on top of the face, or where a neighbour has filled the site, none of which is sought here, and nor is any barrier.", "known_errors": ["Our check against measurements, mostly quoted ones, had only lone atoms in pure metals, with no halogen and only two on a lattice site. It added the interstitials' zero-point energies. For the deepest H's energy against the enthalpy of solution in the bulk, in 14 cases (H), rev-vdW-DF2 was off by a mean 0.11 eV (24% of their mean size), and by 21% in the changes between them, which met our mark. The first figure is 42% in RPBE, 52% in BEEF-vdW and 23% in r²SCAN+rVV10. For the face's state against the deepest, beside the enthalpy of segregation, in 15 cases (C, S, Si and H), rev-vdW-DF2 was off by a mean 0.29 eV (23% of their mean size), and by 56% in the changes between them, which missed our mark. The first figure is 25% in RPBE, 25% in BEEF-vdW and 30% in r²SCAN+rVV10. Those on a lattice site were off by 0.70 eV (50%) and 0.75 eV (79%), against measurements that we had marked beforehand as weak.", "In random samples, the differences between a case's states and tops moved by a mean 0.01 eV (1% of their mean size) and at most 0.10 eV, in 174 cases, with two more k-points each way in rev-vdW-DF2. Lone atoms' formation energies then moved by a mean 0.01 eV (1% of their mean size) and at most 0.14 eV, in 171 cases. The Bader charges' grid wasn't tested.", "Our DFT code, a second code with its own datasets, differed on the energies between states and tops by a mean 0.02 eV (1% of their mean size) and at most 0.14 eV, in 122 cases, and in r²SCAN+rVV10 by a mean 0.02 eV (1% of their mean size) and at most 0.15 eV, in 122 cases. It didn't repeat the formation energies.", "On lattice sites, a larger slab moved those differences in rev-vdW-DF2 by a mean 0.11 eV (13% of their mean size) and at most 0.53 eV, in 18 cases, and the formation energies by a mean 0.09 eV (5% of their mean size) and at most 0.59 eV, in 20 cases.", "Between the atoms, a larger slab moved those differences in rev-vdW-DF2 by a mean 0.08 eV (4% of their mean size) and at most 0.37 eV, in 9 cases, and the formation energies by a mean 0.05 eV (4% of their mean size) and at most 0.20 eV, in 9 cases.", "With three times the starts, on the same potential, 1 of 119 states and 1 of 15 tops were new or over 0.05 eV lower."], "sites": [{"site_under_the_outermost_atoms_Å": 0.0, "the_guest_lies": "in the site", "formation_energy_eV": {"rev-vdW-DF2": -3.33, "RPBE": -3.05, "BEEF-vdW": -3.06, "r²SCAN+rVV10": -3.46, "range": "0.41 eV, 13% of their mean size", "signs": "agree"}, "energy_over_that_at_3.9_Å_eV": {"rev-vdW-DF2": 0.63, "RPBE": 0.79, "BEEF-vdW": 0.83, "r²SCAN+rVV10": 0.65, "range": "0.20 eV, 28% of their mean size", "signs": "agree"}, "in_rev-vdW-DF2": {"move_off_the_site_Å": 0.0, "height_over_the_clean_face's_outermost_atoms_Å": 0.0, "nearest_neighbours_Å": {"Pd": [2.72, 2.72, 2.72, 2.72, 2.72, 2.72, 2.72, 2.72]}, "bader_charge_e": 1.59, "largest_move_of_a_film_atom_Å": 0.07, "it_and_its_neighbours_Å": "Zr 0.00 0.00 0.00; Pd 0.00 -1.95 -1.89; Pd 1.95 0.00 -1.89; Pd 0.00 1.95 -1.89; Pd -1.95 0.00 -1.89; Pd -1.93 -1.92 0.06; Pd 1.92 -1.93 0.06; Pd 1.92 1.93 0.06; Pd -1.93 1.93 0.06"}}, {"site_under_the_outermost_atoms_Å": 1.9, "the_guest_lies": "in the site", "formation_energy_eV": {"rev-vdW-DF2": -4.22, "RPBE": -4.08, "BEEF-vdW": -4.1, "r²SCAN+rVV10": -4.38, "range": "0.30 eV, 7% of their mean size", "signs": "agree"}, "energy_over_that_at_3.9_Å_eV": {"rev-vdW-DF2": -0.26, "RPBE": -0.25, "BEEF-vdW": -0.22, "r²SCAN+rVV10": -0.27, "range": "0.05 eV, 20% of their mean size", "signs": "agree"}, "in_rev-vdW-DF2": {"move_off_the_site_Å": 0.11, "height_over_the_clean_face's_outermost_atoms_Å": -1.82, "nearest_neighbours_Å": {"Pd": [2.73, 2.73, 2.73, 2.73, 2.76, 2.76, 2.76, 2.76, 2.82, 2.82, 2.82, 2.82]}, "bader_charge_e": 1.72, "largest_move_of_a_film_atom_Å": 0.08, "it_and_its_neighbours_Å": "Zr 0.00 0.00 -1.82; Pd -1.97 0.00 0.08; Pd 1.97 0.00 0.08; Pd 0.00 -1.97 0.08; Pd 0.00 1.97 0.08; Pd 1.95 -1.95 -1.90; Pd -1.95 -1.95 -1.90; Pd 1.95 1.95 -1.90; Pd -1.95 1.95 -1.90; Pd 1.95 0.00 -3.86; Pd 0.00 1.95 -3.86; Pd 0.00 -1.95 -3.86; Pd -1.95 0.00 -3.86"}}, {"site_under_the_outermost_atoms_Å": 3.9, "the_guest_lies": "in the site", "formation_energy_eV": {"rev-vdW-DF2": -3.96, "RPBE": -3.84, "BEEF-vdW": -3.88, "r²SCAN+rVV10": -4.1, "range": "0.26 eV, 7% of their mean size", "signs": "agree"}, "in_rev-vdW-DF2": {"move_off_the_site_Å": 0.04, "height_over_the_clean_face's_outermost_atoms_Å": -3.84, "nearest_neighbours_Å": {"Pd": [2.75, 2.75, 2.76, 2.76, 2.77, 2.77, 2.77, 2.77, 2.78, 2.78, 2.78, 2.78]}, "bader_charge_e": 1.69, "largest_move_of_a_film_atom_Å": 0.1, "it_and_its_neighbours_Å": "Zr 0.00 0.00 -3.84; Pd 1.95 -1.95 -3.85; Pd -1.95 -1.95 -3.85; Pd -1.95 1.95 -3.85; Pd 1.95 1.95 -3.85; Pd 0.00 -1.95 -1.88; Pd -1.96 0.00 -1.88; Pd 1.96 0.00 -1.88; Pd 0.00 1.96 -1.88; Pd 1.95 0.00 -5.82; Pd -1.95 0.00 -5.82; Pd 0.00 -1.95 -5.82; Pd 0.00 1.95 -5.82"}}], "run_times": ["rev-vdW-DF2 single points on a crystal at several volumes in VASP, 2 runs (1 to 2 atoms): 289 to 374 s each on 16 vCPUs (AMD EPYC, Intel Xeon).", "RPBE single points on a crystal at several volumes in VASP, 2 runs (1 to 2 atoms): 25 to 52 s each on 16 vCPUs (AMD EPYC, Intel Xeon).", "BEEF-vdW single points on a crystal at several volumes in VASP, 2 runs (1 to 2 atoms): 225 to 356 s each on 16 vCPUs (Intel Xeon).", "r²SCAN+rVV10 single points on a crystal at several volumes in VASP, 2 runs (1 to 2 atoms): 84 to 272 s each on 16 vCPUs (AMD EPYC).", "a search with the learned potential PET-MAD, 4 runs (48 atoms): 33 to 76 s each on 16 vCPUs (AMD EPYC, Intel Xeon).", "rev-vdW-DF2 relaxation of a slab in VASP, with the learned potential PET-MAD choosing the steps, 5 runs (48 atoms): 406 to 585 s each on 16 vCPUs (AMD EPYC).", "rev-vdW-DF2 single point on a slab in VASP, with Bader's charges by critic2, 4 runs (48 atoms): 614 to 856 s each on 16 vCPUs (AMD EPYC, Intel Xeon).", "RPBE, BEEF-vdW and r²SCAN+rVV10 single points on a slab in VASP, 4 runs (48 atoms): 2,596 to 4,066 s each on 16 vCPUs (AMD EPYC, Intel Xeon).", "rev-vdW-DF2 test for spin in VASP, 4 runs (48 atoms): 1,048 to 1,503 s each on 16 vCPUs (AMD EPYC, Intel Xeon)."]}